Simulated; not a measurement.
{"formula": "SrTe2F11", "space_group": "Ibam", "property": "phonon spectrum", "method": {"name": "harmonic phonons by finite displacements in r²SCAN", "program": "Our DFT code for the forces and phonopy 4.13 for the interpolation, with our own scripts for the force constants and sums", "known_error": "In our tests of r²SCAN, 11 of 136 crystals with a measured structure had an imaginary mode, and in 7 crystals whose lowest mode was at 20i to 73i cm⁻¹, VASP's lay within 9 cm⁻¹ of it."}, "notes": ["The force constants are from frozen waves at 5 distinct wavevectors, on a superlattice that is at least 17 Å across.", "The LO–TO splitting is from Born charges and ε∞ found by perturbation theory in our DFT code with PBEsol, on the crystal as relaxed in PBEsol, so the longitudinal modes and the highest frequency are less sure than the rest.", "The zone's boundary is listed only where a wave doubles the cell.", "The dispersion's lines are in the reciprocal axes of the conventional cell, and run from Γ up to the wave that doubles the primitive cell. A point with * is interpolated, which is least sure for the lowest branches, and can make a real mode imaginary. At ζ = 0 the longitudinal modes have their shift for that direction.", "A negative frequency is an imaginary one.", "Wavevectors q are in the reciprocal axes of the conventional cell.", "The values leave out spin–orbit coupling.", "The remaining notes are on the crystal's structure and ground state.", "r²SCAN can choose the wrong magnetic order, or give one to a crystal that really has none."], "caution": "Some of these results are doubtful; see the notes after them.", "structure": {"cell": {"a": 8.895, "b": 10.086, "c": 10.804}, "sites": [["Sr", "4a", 0, 0, 0.25], ["Te", "8j", 0.1592, 0.3229, 0], ["F", "4d", 0.5, 0, 0], ["F", "8j", 0.1704, 0.7137, 0], ["F", "16k", 0.0944, 0.1955, 0.1319], ["F", "16k", 0.2239, 0.0789, 0.3749]], "relaxed_in": "r²SCAN", "starting_structure": "a calculated one from the Alexandria database"}, "values": {"has_imaginary_modes": true, "most_imaginary_frequency_cm-1": -289, "most_imaginary_at": "q = (1/2, 1/2, 0)", "highest_frequency_cm-1": 659, "optical_frequencies_at_gamma_cm-1": [-288, -288, 6, 39, 40, 49, 57, 63, 63, 66, 68, 71, 73, 78, 78, 80, 84, 89, 96, 97, 104, 107, 108, 117, 118, 121, 126, 135, 135, 139, 148, 153, 153, 160, 162, 164, 165, 166, 166, 188, 191, 194, 197, 198, 204, 213, 214, 225, 231, 250, 254, 261, 276, 295, 303, 303, 305, 306, 309, 309, 313, 400, 416, 423, 425, 430, 436, 448, 454, 454, 470, 470, 473, 485, 511, 532, 556, 611, 619, 620, 654], "frequencies_at_zone_boundary_cm-1": {"q = (1/2, 1/2, 0)": [-289, -251, 24, 36, 36, 40, 41, 54, 55, 58, 59, 59, 64, 73, 75, 76, 76, 80, 84, 87, 93, 97, 104, 106, 107, 113, 114, 122, 123, 126, 134, 140, 145, 149, 150, 152, 153, 156, 165, 166, 167, 172, 190, 192, 193, 196, 201, 202, 214, 218, 223, 226, 258, 259, 267, 276, 299, 300, 305, 306, 306, 308, 309, 310, 400, 419, 420, 421, 428, 446, 452, 455, 456, 472, 474, 489, 523, 525, 539, 552, 616, 622, 641, 648], "q = (0, 0, 1)": [-273, -272, 24, 33, 45, 47, 48, 48, 48, 62, 64, 65, 69, 73, 78, 85, 88, 88, 92, 92, 93, 95, 99, 101, 118, 118, 121, 127, 130, 132, 132, 135, 136, 142, 150, 153, 159, 160, 160, 161, 164, 167, 184, 190, 199, 202, 204, 208, 211, 220, 225, 226, 248, 253, 260, 281, 296, 299, 302, 305, 307, 309, 310, 312, 400, 417, 418, 420, 431, 431, 450, 463, 470, 474, 476, 487, 508, 539, 556, 562, 612, 617, 621, 658], "q = (1/2, 0, 1/2)": [-272, -272, 32, 32, 35, 35, 46, 46, 56, 56, 64, 64, 71, 71, 75, 75, 82, 82, 87, 87, 94, 94, 97, 97, 105, 105, 124, 124, 129, 129, 135, 135, 141, 141, 153, 153, 159, 159, 163, 163, 171, 171, 190, 190, 198, 198, 201, 201, 215, 215, 226, 226, 256, 256, 267, 267, 302, 302, 304, 304, 306, 306, 312, 312, 406, 406, 433, 433, 438, 438, 444, 444, 468, 468, 481, 481, 524, 524, 547, 547, 618, 618, 646, 646], "q = (0, 1/2, 1/2)": [-271, -271, 32, 32, 36, 36, 49, 49, 54, 54, 61, 61, 70, 70, 79, 79, 80, 80, 84, 84, 95, 95, 97, 97, 112, 112, 119, 119, 133, 133, 138, 138, 139, 139, 153, 153, 157, 157, 161, 161, 168, 168, 188, 188, 200, 200, 202, 202, 218, 218, 222, 222, 251, 251, 271, 271, 299, 299, 306, 306, 307, 307, 311, 311, 406, 406, 427, 427, 443, 443, 457, 457, 463, 463, 482, 482, 520, 520, 550, 550, 613, 613, 647, 647]}, "dispersion_cm-1": {"(ζ, 0, 0)": {"ζ = 0": [-288, -260, 0, 0, 0, 6, 39, 40, 49, 57, 63, 63, 66, 68, 71, 73, 78, 80, 83, 84, 89, 96, 97, 104, 107, 108, 117, 118, 121, 126, 135, 135, 139, 153, 153, 159, 160, 162, 164, 165, 167, 169, 188, 191, 194, 197, 202, 204, 214, 214, 225, 231, 250, 261, 264, 276, 295, 303, 303, 305, 306, 309, 309, 314, 403, 416, 423, 425, 430, 436, 448, 454, 454, 470, 473, 485, 511, 518, 532, 556, 619, 620, 631, 654], "ζ = 1/2*": [-279, -266, 7, 25, 39, 48, 51, 52, 53, 56, 64, 65, 67, 68, 72, 73, 77, 86, 87, 88, 94, 96, 99, 101, 103, 110, 116, 123, 123, 128, 130, 135, 138, 142, 155, 156, 160, 162, 165, 167, 169, 173, 189, 191, 196, 198, 201, 202, 213, 217, 225, 228, 257, 257, 266, 275, 299, 300, 304, 304, 306, 306, 311, 312, 399, 420, 422, 427, 428, 438, 439, 458, 458, 471, 476, 489, 524, 524, 539, 552, 615, 619, 640, 648], "ζ = 1": [-273, -272, 24, 33, 45, 47, 48, 48, 48, 62, 64, 65, 69, 73, 78, 85, 88, 88, 92, 92, 93, 95, 99, 101, 118, 118, 121, 127, 130, 132, 132, 135, 136, 142, 150, 153, 159, 160, 160, 161, 164, 167, 184, 190, 199, 202, 204, 208, 211, 220, 225, 226, 248, 253, 260, 281, 296, 299, 302, 305, 307, 309, 310, 312, 400, 417, 418, 420, 431, 431, 450, 463, 470, 474, 476, 487, 508, 539, 556, 562, 612, 617, 621, 658]}, "(0, ζ, 0)": {"ζ = 0": [-288, -268, 0, 0, 0, 6, 39, 40, 49, 57, 63, 63, 66, 68, 71, 73, 78, 78, 80, 89, 89, 96, 97, 104, 108, 108, 117, 118, 121, 126, 135, 135, 139, 148, 153, 153, 162, 164, 165, 166, 167, 176, 188, 191, 194, 197, 198, 204, 213, 214, 225, 231, 250, 254, 264, 276, 295, 303, 303, 305, 306, 309, 309, 313, 400, 423, 425, 430, 436, 446, 448, 454, 470, 470, 473, 485, 498, 511, 532, 556, 611, 619, 633, 654], "ζ = 1/2*": [-277, -266, 4, 23, 40, 43, 54, 55, 57, 61, 64, 65, 65, 67, 68, 74, 76, 81, 83, 86, 91, 95, 97, 108, 110, 114, 117, 122, 125, 130, 133, 137, 143, 147, 150, 153, 156, 157, 159, 166, 167, 173, 187, 189, 199, 199, 202, 203, 217, 218, 220, 228, 251, 252, 272, 274, 295, 301, 303, 306, 306, 309, 311, 311, 404, 416, 429, 432, 433, 433, 446, 461, 468, 471, 474, 485, 512, 524, 545, 553, 611, 614, 642, 649], "ζ = 1": [-273, -272, 24, 33, 45, 47, 48, 48, 48, 62, 64, 65, 69, 73, 78, 85, 88, 88, 92, 92, 93, 95, 99, 101, 118, 118, 121, 127, 130, 132, 132, 135, 136, 142, 150, 153, 159, 160, 160, 161, 164, 167, 184, 190, 199, 202, 204, 208, 211, 220, 225, 226, 248, 253, 260, 281, 296, 299, 302, 305, 307, 309, 310, 312, 400, 417, 418, 420, 431, 431, 450, 463, 470, 474, 476, 487, 508, 539, 556, 562, 612, 617, 621, 658]}, "(0, 0, ζ)": {"ζ = 0": [-288, -288, 0, 0, 0, 6, 39, 41, 49, 57, 63, 63, 67, 68, 71, 73, 78, 78, 80, 84, 89, 96, 97, 104, 107, 116, 117, 118, 121, 126, 135, 139, 141, 148, 153, 153, 160, 164, 165, 166, 167, 168, 188, 191, 194, 197, 198, 206, 213, 214, 225, 231, 250, 254, 261, 276, 296, 303, 303, 305, 306, 309, 309, 313, 400, 416, 423, 430, 436, 448, 454, 454, 458, 470, 473, 485, 511, 512, 532, 556, 611, 619, 620, 654], "ζ = 1/2*": [-278, -278, 13, 32, 33, 35, 40, 44, 48, 52, 57, 66, 69, 71, 73, 76, 79, 83, 85, 92, 94, 96, 105, 105, 106, 118, 120, 122, 123, 127, 128, 141, 141, 144, 148, 154, 157, 160, 161, 165, 167, 169, 186, 189, 198, 199, 201, 207, 213, 215, 224, 229, 250, 252, 259, 276, 298, 300, 305, 306, 307, 307, 309, 313, 401, 416, 419, 420, 431, 448, 461, 461, 462, 462, 482, 484, 515, 525, 545, 560, 612, 619, 621, 659], "ζ = 1": [-273, -272, 24, 33, 45, 47, 48, 48, 48, 62, 64, 65, 69, 73, 78, 85, 88, 88, 92, 92, 93, 95, 99, 101, 118, 118, 121, 127, 130, 132, 132, 135, 136, 142, 150, 153, 159, 160, 160, 161, 164, 167, 184, 190, 199, 202, 204, 208, 211, 220, 225, 226, 248, 253, 260, 281, 296, 299, 302, 305, 307, 309, 310, 312, 400, 417, 418, 420, 431, 431, 450, 463, 470, 474, 476, 487, 508, 539, 556, 562, 612, 617, 621, 658]}}, "density_of_states": {"bin_width_cm-1": 40, "percent_of_modes": [4, 14, 12, 13, 10, 7, 5, 10, 0, 0, 6, 6, 2, 4, 0, 3, 2], "percent_imaginary": 2.4}, "mean_frequency_cm-1": null, "zero_point_energy_meV_per_atom": null, "vibrational_entropy_J_per_K_mol_atoms": null, "isochoric_heat_capacity_J_per_K_mol_atoms": null}, "ground_state": {"method": "r²SCAN", "program": "our DFT code", "energy_above_hull_meV_per_atom": 92, "magnetic_order": "antiferromagnetic"}, "notes_on_the_results": {"notes": ["There are imaginary modes at 5 of the 5 wavevectors that were calculated. The lowest calculated mode is 289i cm⁻¹ at q = (1/2, 1/2, 0). It has 98% of its kinetic energy on F. F moves furthest. So the crystal, as calculated, would distort at 0 K.", "The optical frequencies at Γ are without the shift of the longitudinal modes, which takes none above the highest.", "The sums over the modes don't count as values, since they need every mode to be real. With every imaginary mode, which is 2.4% of all, taken as a real one of the same size, the sums over the zone give a mean frequency of 240 cm⁻¹, a zero-point energy of 44.6 meV per atom, and at 298 K an entropy of 30.3 and a heat capacity of 21.6 J/(K·mol of atoms). The lowest gap in the spectrum runs from 176 to 184 cm⁻¹.", "The forces are those of its calculated antiferromagnetic order at 0 K.", "The remaining notes are on the crystal's structure and ground state.", "Where a spin is spread over several atoms, as here, the gap in r²SCAN was typically about half of HSE06's in our tests.", "By the formula's charges, its Te has a partly filled s shell, so in the real crystal those ions may split into two valences, and have no moments. In our tests the lowest forms of BaBiO₃, SrBiO₃ and BiO₂ had two Bi sites and no moments."]}, "run_times": {"this_property": ["Our DFT code, r²SCAN single point, 107 runs (spin-polarised): from 75 s (56 atoms, 64 k-points) to 4.4 min (112 atoms, 32 k-points) on 16 vCPUs (AMD EPYC), summing to 4.7 h.", "Our DFT code, PBEsol single point, 2 runs (56 atoms, spin-polarised): 21 s (3×3×3 k-mesh) and 26 s (54 k-points) on 16 vCPUs (AMD EPYC).", "Our DFT code, PBEsol relaxation (56 atoms, 24 k-points, spin-polarised, 7 steps): 53 s on 16 vCPUs (AMD EPYC).", "Our DFT code, PBEsol single point with band energies, 2 runs (56 atoms, 54 k-points, spin-polarised): 47 s (bands at 16 k-points) and 84 s (bands at 55 k-points) on 16 vCPUs (AMD EPYC).", "Our DFT code, PBEsol DFPT permittivity and Born charges with their ground state (56 atoms, 54 k-points, 96-point k-mesh for the field's response in a reduced basis, spin-polarised): 26 min on 32 vCPUs (AMD EPYC).", "phonopy, phonon spectrum and thermal properties from given force constants (28 atoms): 7 s on 4 vCPUs (AMD EPYC).", "phonopy, phonon density of states from given force constants (28 atoms): 3 s on 4 vCPUs (AMD EPYC).", "phonopy, phonon dispersion from given force constants (28 atoms): 2 s on 4 vCPUs (AMD EPYC).", "Together these used 90 vCPU-hours."]}}